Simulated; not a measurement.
{"formula": "CrTiF6", "space_group": "I4/mmm", "property": "orbital make-up of the electronic states", "method": {"name": "r²SCAN+U (U = 1 eV on Cr and 1.4 eV on Ti), with Löwdin's projections of the states", "program": "our DFT code", "known_error": "In our tests on eleven compounds of Cr to Ni, VASP's U, which acts on other orbitals than our DFT code's, gave the d states 1 to 9 points more of the valence edge, in one made the lowest empty state another band's, and moved the d states' centre up by up to 0.4 eV and the anion's p down by up to 0.6 in the five where those were compared, while another choice of orbitals often changes a share by 10 to 60% of itself."}, "notes": ["Our DFT code projects the states on free atoms' orbitals, made orthogonal by Löwdin's method, and our own script averages over energy, so counts and shares are approximate.", "A shell's centre is the mean energy of the middle 80% of its filled states, over all its element's atoms, and its marks are the means around their 10% and 90% points. Its count includes its share of the bonds, so a formally empty shell has one too.", "What a shell has below the lowest energy that is counted, as in the 2s bands of N, O and F, is left out, so its count can be short.", "Energies are from the valence-band top, and states are counted down to −12 eV. A shell may have gaps between its marks, so its centre is a mean and needn't be a level. Weight in a distant band can pull a mark far out, and the centre too.", "The U lowers the filled states of the shell that it acts on and raises the empty ones, so these figures depend on its size.", "The shares of the highest filled and the lowest empty state are means over any states that are degenerate with them. Those within 0.3 eV can differ, since a flatter band nearby can outweigh that state.", "The rest of the states lies in shells that aren't named, such as most elements' outer s, or in no orbital, as between the atoms. Most metals' empty p shells aren't projected on, so their neighbours' counts and shares take in part of that weight.", "The remaining notes are on the crystal's structure and ground state.", "In our tests on five chlorides and bromides, the gap in r²SCAN with a U was up to 1.5 eV too narrow. We have tested no fluoride, whose gap may be several eV too narrow.", "r²SCAN+U can choose the wrong magnetic order, or give one to a crystal that really has none.", "With a U, an order of the d orbitals can distort a crystal far more than it really does."], "caution": "The crystal's structure or ground state is in some doubt; see the notes after the results.", "structure": {"cell": {"a": 5.491, "c": 8.235}, "sites": [["Cr", "2a", 0, 0, 0], ["Ti", "2b", 0, 0, 0.5], ["F", "4e", 0, 0, 0.2755], ["F", "8h", 0.2563, 0.2563, 0]], "relaxed_in": "r²SCAN+U (U = 1 eV on Cr and 1.4 eV on Ti)", "starting_structure": "a guess, made by putting other elements into another crystal's structure, and relaxing or resizing it with learned potentials"}, "values": {"filled_shells": {"Cr 3d": {"electrons_per_atom": 4.2, "centre_eV": -1.98, "lower_mark_eV": -7.0, "upper_mark_eV": -0.2}, "Ti 3d": {"electrons_per_atom": 1.7, "centre_eV": -7.51, "lower_mark_eV": -8.7, "upper_mark_eV": -4.8}, "F 2p": {"electrons_per_atom": 5.6, "centre_eV": -6.47, "lower_mark_eV": -8.1, "upper_mark_eV": -5.2}}, "shares_within_0.3_eV_of_the_valence_band_top_percent": {"Cr 3d": 81, "F 2p": 10, "Ti 3d": 3, "the rest": 7}, "shares_within_0.3_eV_of_the_conduction_band_bottom_percent": {"Ti 3d": 81, "F 2p": 14, "Cr 3d": 1, "the rest": 3}, "shares_of_the_highest_filled_state_percent": {"Cr 3d": 81, "F 2p": 13, "the rest": 6}, "shares_of_the_lowest_empty_state_percent": {"Ti 3d": 83, "F 2p": 13, "Cr 3d": 1, "the rest": 3}}, "ground_state": {"method": "r²SCAN+U", "program": "our DFT code", "energy_above_hull_meV_per_atom": 78, "magnetic_order": "antiferromagnetic"}, "notes_on_the_results": {"notes": ["The remaining notes are on the crystal's structure and ground state.", "The crystal's relaxation began in space group Fm-3m with 8 atoms in the primitive cell, and didn't keep that symmetry.", "The crystal lies 78 meV per atom above another structure of this formula, one from our own calculations in space group P-1.", "The electrons with a U may settle in several states, and this is the lowest that a search found in this cell."]}, "run_times": {"this_property": ["Our DFT code, r²SCAN+U single point with density of states (16 atoms, 100 k-points, 700-point k-mesh for the density of states, spin-polarised): 31 s on 16 vCPUs (AMD EPYC)."]}}